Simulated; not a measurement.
{"formula": "In2(CN2)3", "space_group": "R-3c", "property": "point defect", "of": {"defect": "Si on N's site"}, "method": {"name": "HSE06 supercell at one k-point, with the atoms held where r²SCAN left them after a search in PBEsol, and corrected for its size", "program": "VASP 6.6.1, with our DFT code for the band gap and the permittivities, and pydefect 0.10.1 for the correction"}, "notes": ["Charges from +3 to −1 were calculated, in a supercell of 66 atoms whose images lie 10.3 Å apart. There, at one mean-value k-point, away from Γ, VASP relaxed 15 defect structures with PBEsol, and then, with r²SCAN, the best at each charge that the defect held. A relaxation stops, often at its first step in the second functional, once it is predicted to gain under 4 meV more in the first or 8 meV in the second, and that gain is counted. One that runs out of steps may have up to 50 meV left. The size correction (after Kumagai and Oba) uses a static permittivity of 6.3 to 14.2 by axis.", "The remaining notes are on the crystal's structure and ground state.", "The gap in r²SCAN is typically 20 to 30% too narrow, by our tests."], "caution": "Some of these results are doubtful; see the notes after them.", "values": {"host_band_gap_eV": 3.37, "stable_charges": [3, 1, -1], "further_charges_may_be_stable": true, "transition_levels": [{"charges": "+3/+1", "above_valence_band_eV": 2.09, "below_conduction_band_eV": 1.28}, {"charges": "+1/-1", "above_valence_band_eV": 2.27, "below_conduction_band_eV": 1.09}]}, "structure": {"cell": {"a": 6.094, "c": 28.914}, "sites": [["In", "12c", 0, 0, 0.1638], ["C", "18e", 0.303, 0, 0.25], ["N", "36f", 0.0047, 0.3987, 0.9574]], "relaxed_in": "r²SCAN", "starting_structure": "a calculated one from the Alexandria database"}, "ground_state": {"method": "r²SCAN", "program": "our DFT code", "energy_above_hull_meV_per_atom": 0, "magnetic_order": "none"}, "notes_on_the_results": {"notes": ["VASP then ran HSE06 on five of the defect's structures and on the perfect cell, with the atoms held. Those are the states that were stable in r²SCAN or might become so, and the hybrid hasn't tested any other charge. The valence-band top is the perfect cell's highest level, moved by r²SCAN's step from its k-point to the true top, and the gap of 3.4 eV is HSE06's by our DFT code.", "As the Fermi level rises through the gap, the defect's charge goes from +3 to +1, then −1. (+3/+1) lies 2.09 eV above the valence-band top and 1.28 eV below the conduction-band bottom. It takes more than one electron at once (negative U), and there the charge +2 lies 0.60 eV higher. (+1/−1) lies 2.27 eV above the valence-band top and 1.09 eV below the conduction-band bottom. It takes more than one electron at once (negative U), and there the charge 0 lies 0.23 eV higher.", "Counting from the valence-band top, the study from r²SCAN's energies, in the same gap, has (+3/+1) at 2.02 eV; (+1/−1) at 2.13 eV.", "At a charge of −1, it has 1 C at 1.77 Å and 2 In at 2.52 to 2.55 Å, where N had 1 C at 1.22 Å and 2 In at 2.21 to 2.27 Å, and lies 1.1 Å off the site. At a charge of +1, it has 1 C at 1.86 Å, 1 N at 1.88 Å and 1 In at 2.51 Å, where N had 1 C at 1.22 Å and 1 In at 2.21 Å, and lies 1.4 Å off the site. At a charge of +3, it has 3 N at 1.90 to 1.96 Å, where N had 1 C at 1.22 Å (of which 1 C is now 3.23 Å away), and lies 3.0 Å off the site, and 3 N atoms have moved 0.6 to 0.8 Å off their sites.", "At a charge of +1, HSE06 leaves a force of 0.9 eV/Å, net of any in the perfect cell, on an atom, so that state might gain up to some tenths of an eV by relaxing.", "No charge more positive than +3 was calculated, though it may reach one, so a level may be missing. At a charge of +3 it has moved so far that it is really an interstitial beside a vacancy. Only the nearest neighbours are listed, so longer bonds may be left out.", "HSE06 often makes so wide a gap too narrow, by a few tenths of an eV or, in the widest, by over 2 eV, so levels may lie further from one edge or both than is given, and one just inside the true gap may be missed."], "on_the_method": {"known_error": "Only two deep acceptors' levels were checked, which were 0.06 and 0.13 eV deeper than measured."}}, "run_times": {"this_property": ["Our DFT code, r²SCAN single point (22 atoms, 32 k-points): 6 s on 4 vCPUs (Intel Xeon Platinum 8375C).", "Our DFT code, HSE06 single point with band energies (22 atoms, 32 k-points, bands at 1 k-point): 28 s on 16 vCPUs (AMD EPYC).", "Our DFT code, r²SCAN single point with band energies (22 atoms, 64 k-points, bands at 4 k-points): 2 s on one H100 GPU.", "Our DFT code, r²SCAN DFPT Γ-point phonons, permittivity and Born charges with their ground state (22 atoms, 49 k-points, further k-points of its own for the field's response): 2.1 min on 4 vCPUs (AMD EPYC).", "pydefect, finite-size charge corrections, 21 runs: 2 to 3 s each on 4 vCPUs, summing to 48 s.", "Its runs, timed or not, include those on the perfect crystal, and the semilocal search for the defect's structures."]}}